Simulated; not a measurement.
{"formula": "YPdZn4", "space_group": "F-43m", "property": "orbital make-up of the electronic states", "method": {"name": "r²SCAN, with Löwdin's projections of the states", "program": "our DFT code", "known_error": "In our tests on 61 crystals, our DFT code and VASP agreed within 0.05 eV on a centre and 1 point on a share nine times in ten, but another choice of orbitals often changes a share by 10 to 60% of itself, and typically moves a centre by 0.1 eV, or by 0.3 for an early metal's d and 0.7 for a metal's p."}, "notes": ["Our DFT code projects the states on free atoms' orbitals, made orthogonal by Löwdin's method, and our own script averages over energy, so counts and shares are approximate.", "A shell's centre is the mean energy of the middle 80% of its filled states, over all its element's atoms, and its marks are the means around their 10% and 90% points. Its count includes its share of the bonds, so a formally empty shell has one too.", "In our tests against measurement (in arXiv:1505.05245 and arXiv:2007.11150), r²SCAN put the d states of Zn and Cd 1.6 to 3.2 eV too high.", "Energies are from the Fermi level, and states are counted down to −12 eV, or −17 for Y 4d and Zn 3d. A shell may have gaps between its marks, so its centre is a mean and needn't be a level. Weight in a distant band can pull a mark far out, and the centre too.", "Densities of states are of both spins, and are converged to about 5%, except beside narrow peaks and in dips. Those at the Fermi level are averaged over about 0.1 eV, so beside a steep edge they take in its tail.", "The d shell of Y is wide enough to take in part of the neighbours' states, so its weight in the filled states and at the Fermi level can be too high."], "caution": "Some of these results are doubtful; see the notes after them.", "values": {"filled_shells": {"Y 4d": {"electrons_per_atom": 2.8, "centre_eV": -3.16, "lower_mark_eV": -7.4, "upper_mark_eV": -0.8}, "Pd 4d": {"electrons_per_atom": 9.4, "centre_eV": -3.5, "lower_mark_eV": -4.5, "upper_mark_eV": -2.6}, "Zn 3d": {"electrons_per_atom": 10.0, "centre_eV": -8.25, "lower_mark_eV": -8.8, "upper_mark_eV": -7.7}}, "states_at_the_fermi_level_per_eV_per_atom": 0.65, "mean_states_per_eV_per_atom_in_ranges_from_the_fermi_level": {"−1.5 to 0 eV": 0.17, "−0.3 to 0 eV": 0.45, "0 to 0.3 eV": 0.68, "0 to 1.5 eV": 0.51}, "shares_at_the_fermi_level_percent": {"Y 4d": 29, "Pd 4d": 13, "Zn 3d": 2, "the rest": 57}, "states_at_the_fermi_level_per_eV_per_atom_of_its_element": {"Y 4d": 1.12, "Pd 4d": 0.51, "Zn 3d": 0.017}}, "structure": {"cell": {"a": 7.292}, "sites": [["Y", "4a", 0, 0, 0], ["Pd", "4c", 0.25, 0.25, 0.25], ["Zn", "16e", 0.6239, 0.6239, 0.6239]], "relaxed_in": "r²SCAN", "starting_structure": "a calculated one from the Alexandria database"}, "ground_state": {"method": "r²SCAN", "program": "our DFT code", "energy_above_hull_meV_per_atom": 92, "magnetic_order": "none"}, "notes_on_the_results": {"notes": ["Within 1.5 eV of the Fermi level the density of states, per eV and atom and averaged over about 0.1 eV, is highest (0.83) at +0.50 eV. It stays above half of that from −0.18 to +0.68 eV. Within 1.5 eV of the Fermi level it is lowest (0.022) at −0.65 eV.", "The rest of the states lies in shells that aren't named, such as most elements' outer s, or in no orbital, as between the atoms. At the Fermi level it is so large that the named shells are a poor description. Most metals' empty p shells aren't projected on, so their neighbours' counts and shares take in part of that weight."]}, "run_times": {"this_property": ["Our DFT code, r²SCAN single point with density of states (6 atoms, 9×9×9 k-mesh, 16×16×16 k-mesh for the density of states): 35 s on 4 vCPUs (Intel Xeon)."]}}